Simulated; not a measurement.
{"formula": "Be2SeS", "space_group": "I-42d", "property": "piezoelectric response", "method": {"name": "r²SCAN, from the Berry phases and stresses of strained cells, the Born charges and the vibrations at Γ, at 0 K", "program": "dft", "known_error": "In our tests of r²SCAN on three crystals like wurtzite, d₃₃ was 2 to 20% from the measured one, and a soft crystal's coefficients, or those whose electrons' and atoms' parts largely cancel, can be much further off."}, "notes": ["The coefficients are the independent ones of one domain, in Voigt's notation, with x along a and y in the plane of a and b. e is for a held strain, and d for a free crystal.", "The remaining notes are on the crystal's structure and ground state.", "The gap in r²SCAN is typically 20 to 30% too narrow, by our tests."], "caution": "Some of these results are doubtful; see the notes after them.", "values": {"largest_longitudinal_e_C_per_m2": 0.29, "largest_longitudinal_d_pC_per_N": 1.9, "largest_shear_d_pC_per_N": 3.2, "size_of_hydrostatic_d_pC_per_N": 0.0, "largest_longitudinal_g_mV_m_per_N": 28.4, "largest_thickness_coupling_k2_percent": 0.7, "largest_shear_thickness_coupling_k2_percent": 1.3, "largest_clamped_film_e31f_C_per_m2": 0.25, "largest_harvesting_figure_GPa": 1.0, "e_C_per_m2": {"e14": 0.25, "e36": 0.25}, "d_pC_per_N": {"d14": 3.2, "d36": 3.2}, "elastic_constants_GPa": {"C11": 149, "C12": 57.7, "C13": 58.0, "C33": 149, "C44": 78.8, "C66": 78.4}}, "structure": {"cell": {"a": 5.015, "c": 10.023}, "sites": [["Be", "8d", 0.268, 0.25, 0.125], ["Se", "4a", 0, 0, 0], ["S", "4b", 0, 0, 0.5]], "relaxed_in": "r²SCAN", "starting_structure": "a calculated one from the Alexandria database"}, "ground_state": {"method": "r²SCAN", "program": "dft", "energy_above_hull_meV_per_atom": 10, "magnetic_order": "none"}, "notes_on_the_results": {"notes": ["The longitudinal e is largest in size along (x, y, z) = (0.58, 0.58, 0.58), at +0.29 C/m². Of that, +0.77 comes from the electrons with the atoms held, and −0.48 from the atoms' shifts, to which the vibration at 535 cm⁻¹ (80% Be and 18% S, by kinetic energy) gives −0.30.", "A plate's most nearly longitudinal thickness vibration has a coupling k² of up to 0.7%, with the plate's normal along (x, y, z) = (0.58, 0.58, 0.58). Along it, the static permittivity with the cell held is 7.3, and the stiffness against stretching is 193 GPa. A shear thickness vibration's k² is up to 1.3%, with the normal along the lattice's [110].", "In a film that its substrate holds in the plane, the transverse coefficient e₃₁,f, which is the charge on its faces for a stretch in the plane, is up to 0.25 C/m² in size, with the film's normal along a. The harvesting figure e₃₁,f²/ε is up to 1.0 GPa, with the normal along a, where the film's relative permittivity is 7.3.", "In size, the largest longitudinal d is 1.9 pC/N, along (x, y, z) = (0.58, 0.58, 0.58). The largest voltage coefficient g of a plate with electrodes on its faces, which is d over the free crystal's permittivity, both along its normal, is 28.4 mV m/N, along (x, y, z) = (0.58, 0.58, 0.58). The largest shear coefficient of any cut is 3.2 pC/N in size, with the field along c, and the shear in the plane normal to the field. The crystal isn't polar, so an equal pressure on all sides gives no polarisation.", "The electrons' and the atoms' parts largely cancel, so e and the figures that follow from it are rough."]}, "run_times": {"this_property": ["r²SCAN DFPT Γ-point phonons, permittivity and Born charges with their ground state (8 atoms, 75 k-points, 144-point k-mesh for the field's response in a reduced basis): 3.2 min on 4 vCPUs (Intel Xeon).", "r²SCAN single point with Berry-phase polarisation, 5 runs (8 atoms, 5×5×5 k-mesh): 8 to 14 s each on 4 vCPUs (Intel Xeon), summing to 54 s.", "Together these used 16 vCPU-minutes."]}}